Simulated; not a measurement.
{"formula": "Ti2GaC", "space_group": "P6_3/mmc", "property": "phonon-limited electrical resistivity", "method": {"name": "Harmonic phonons and their coupling to the electrons by linear response in r²SCAN, without spin–orbit coupling, and then the Boltzmann equation, whose result our own script scales to the converged plasma energy", "program": "dft", "known_error": "In our tests it gave 0.35 to 1.6 times the measured resistivities of 37 compounds, and typically 0.85 times."}, "notes": ["The mesh of phonons stands for a supercell 12 Å wide. The electrons' smearing of 0.4 eV, with which the phonons were calculated, can hide a weak charge-density wave.", "The resistivity that is given without an axis is the inverse of the conductivity's mean over directions, the mean free path is a mean too, and the plasma energy a root mean square.", "The wire is a square one along the best of three directions at right angles, whose walls scatter every electron diffusely. Wires in other directions may differ: in our two tests on cubic metals, they gave up to 7% more in NiAl, and about twice as much in ReO₃.", "In our tests on 20 superconductors, λ in r²SCAN was typically 1.5 times the value inferred from experiment."], "values": {"resistivity_300K_microohm_cm": 15, "resistivity_by_axis_300K_microohm_cm": {"a": 11, "c": 53}, "resistivity_rise_300K_percent_per_K": 0.42, "resistivity_77K_microohm_cm": 1.6, "resistivity_of_8nm_wire_along_best_of_three_axes_300K_microohm_cm": 19, "current_weighted_mean_free_path_300K_nm": 12, "drude_lifetime_300K_fs": 22, "electronic_thermal_conductivity_by_wiedemann_franz_300K_W_per_m_K": 50, "plasma_energy_eV": 3.9, "plasma_energy_by_axis_eV": {"a": 4.5, "c": 1.9}, "root_mean_square_fermi_speed_1e6_m_per_s": 0.49, "states_of_both_spins_at_fermi_level_per_eV_per_atom": 0.32, "electron_phonon_coupling_lambda": 0.19, "transport_electron_phonon_coupling": 0.23, "phonon_energy_below_which_half_of_the_transport_coupling_lies_meV": 31, "phonon_energy_below_which_half_of_the_resistivity_at_77K_lies_meV": 13}, "structure": {"cell": {"a": 3.068, "c": 13.357}, "sites": [["Ti", "4f", "1/3", "2/3", 0.5855], ["Ga", "2c", "1/3", "2/3", 0.25], ["C", "2a", 0, 0, 0]], "relaxed_in": "r²SCAN", "starting_structure": "a calculated one from the Materials Project"}, "ground_state": {"method": "r²SCAN", "program": "dft", "energy_above_hull_meV_per_atom": 0, "magnetic_order": "none"}, "notes_on_the_results": {"notes": ["In μΩ cm, the resistivity is 1207 times the transport coupling, λ_tr, over the square of the plasma energy in eV, times 0.86 for how fully 300 K excites the phonons, and times 0.93 for the rest: the current favours the states that scatter least, and the bands change within kT of the Fermi level. The rise with temperature and the value at 77 K are by Ziman's formula, which at 77 K lay 10 to 80% above the full Boltzmann equation in our tests.", "The mean free path isn't scaled to the converged plasma energy, and its convergence with the mesh for the Fermi surface wasn't checked. With an eighth of the points on the mesh for the Fermi surface, the resistivity comes out within 1%, and changes by up to 6% along single directions, and the wire's differs by 2%. That is usually mostly the coarser mesh's own error, and no error bar. The full mesh's density of states is within 3% of the converged one. The phonons' own mesh wasn't refined. The phonons were calculated directly at only some of the wavevectors that would double the primitive cell, so an instability there could be missed. They are only interpolated at q = (0, 0, 0.5) and q = (0.5, 0, 0.5) in the reciprocal axes of the cell that is given."]}, "run_times": {"this_property": ["r²SCAN single point, 2 runs (8 atoms): 4 s (128 k-points) and 7 s (1,024 k-points) on 4 vCPUs (AMD EPYC).", "r²SCAN relaxation (8 atoms, 432 k-points, 3 steps): 10 s on 4 vCPUs (AMD EPYC).", "r²SCAN DFPT electron–phonon coupling with its ground state, Boltzmann resistivity and Eliashberg equations (8 atoms, 432 k-points, 16-point q-mesh, 8,192-point fine k- and q-mesh): 30 min on 60 vCPUs (Intel Xeon).", "Together these used 30 vCPU-hours."]}}